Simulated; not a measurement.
{"formula": "FeCoGeSi", "space_group": "P2_1", "property": "orbital make-up of the electronic states", "method": {"name": "r²SCAN, with Löwdin's projections of the states", "program": "our DFT code", "known_error": "In our tests on 61 crystals, our DFT code and VASP agreed within 0.05 eV on a centre and 1 point on a share nine times in ten, but another choice of orbitals often changes a share by 10 to 60% of itself, and typically moves a centre by 0.1 eV, or by 0.3 for an early metal's d and 0.7 for a metal's p."}, "notes": ["Our DFT code projects the states on free atoms' orbitals, made orthogonal by Löwdin's method, and our own script averages over energy, so counts and shares are approximate.", "A shell's centre is the mean energy of the middle 80% of its filled states, over all its element's atoms, and its marks are the means around their 10% and 90% points. Its count includes its share of the bonds, so a formally empty shell has one too.", "Energies are from the Fermi level, and states are counted down to −12 eV, or −17 for Ge 4s, Ge 4p and Si 3p. A shell may have gaps between its marks, so its centre is a mean and needn't be a level. Weight in a distant band can pull a mark far out, and the centre too.", "Densities of states are of both spins, and are converged to about 5%, except beside narrow peaks and in dips. Those at the Fermi level are averaged over about 0.1 eV, so beside a steep edge they take in its tail.", "The rest of the states lies in shells that aren't named, such as most elements' outer s, or in no orbital, as between the atoms. Most metals' empty p shells aren't projected on, so their neighbours' counts and shares take in part of that weight.", "The remaining notes are on the crystal's structure and ground state.", "r²SCAN puts the magnetic metals Cr, Fe and Co too low in energy beside many of their compounds, so one that has been made can seem unstable, most of all where that element is among its competing phases.", "r²SCAN can give a metal moments that are too large, or that the real one lacks, and can choose the wrong order."], "caution": "The crystal's structure or ground state is in some doubt; see the notes after the results.", "structure": {"cell": {"a": 4.531, "b": 4.489, "c": 4.526, "beta": 90.67}, "sites": [["Fe", "2a", 0.1314, 0, 0.3826], ["Co", "2a", 0.3606, 0.2722, 0.894], ["Ge", "2a", 0.3415, 0.4794, 0.407], ["Si", "2a", 0.1564, 0.7972, 0.914]], "relaxed_in": "r²SCAN", "starting_structure": "a calculated one, made by putting other elements into a structure from the Materials Project or the Crystallography Open Database and relaxing it with the learned potential PET-OMat"}, "values": {"filled_shells": {"Fe 3d": {"electrons_per_atom": 7.1, "centre_eV": -2.26, "lower_mark_eV": -4.8, "upper_mark_eV": -0.7}, "Co 3d": {"electrons_per_atom": 8.0, "centre_eV": -2.29, "lower_mark_eV": -4.5, "upper_mark_eV": -0.9}, "Ge 4s": {"electrons_per_atom": 1.4, "centre_eV": -9.93, "lower_mark_eV": -13.0, "upper_mark_eV": -4.4}, "Ge 4p": {"electrons_per_atom": 2.9, "centre_eV": -5.22, "lower_mark_eV": -10.1, "upper_mark_eV": -2.0}, "Si 3p": {"electrons_per_atom": 2.8, "centre_eV": -5.13, "lower_mark_eV": -10.1, "upper_mark_eV": -2.1}}, "states_at_the_fermi_level_per_eV_per_atom": 0.3, "mean_states_per_eV_per_atom_in_ranges_from_the_fermi_level": {"−1.5 to 0 eV": 0.86, "−0.3 to 0 eV": 0.25, "0 to 0.3 eV": 0.36, "0 to 1.5 eV": 0.42}, "shares_at_the_fermi_level_percent": {"Fe 3d": 51, "Co 3d": 30, "Ge 4p": 7, "Si 3p": 6, "Ge 4s": 2, "the rest": 4}, "states_at_the_fermi_level_per_eV_per_atom_of_its_element": {"Fe 3d": 0.61, "Co 3d": 0.36, "Ge 4s": 0.024, "Ge 4p": 0.082, "Si 3p": 0.072}}, "ground_state": {"method": "r²SCAN", "program": "our DFT code", "energy_above_hull_meV_per_atom": 146, "magnetic_order": "ferromagnetic", "kind_of_order_is_decided_in_this_method": false}, "notes_on_the_results": {"notes": ["Within 1.5 eV of the Fermi level the density of states, per eV and atom and averaged over about 0.1 eV, is highest (1.44) at −1.25 eV. Within 1.5 eV of the Fermi level it is lowest (0.20) at +1.10 eV.", "The remaining notes are on the crystal's structure and ground state.", "The magnetic order is undecided, since the lowest states are too close to rank with confidence."]}, "run_times": {"this_property": ["Our DFT code, r²SCAN single point with density of states (8 atoms, 8×8×8 k-mesh, 15×15×15 k-mesh for the density of states, spin-polarised): 2.6 min on 16 vCPUs (AMD EPYC)."]}}